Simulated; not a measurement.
{"formula": "PtGa2Al6", "space_group": "Immm", "property": "plasma frequency and Fermi velocity", "method": {"name": "r²SCAN", "program": "The DFT code and BoltzTraP2 26.3.1", "known_error": "In our tests on 28 metals, its plasma frequencies missed the measured ones by 13% in the median and were mostly too high, most of all in the magnets Fe and FeSn, at 1.7 and 2.6 times the measured."}, "notes": ["BoltzTraP2 interpolated the bands from 1513 irreducible k-points. The sums over the Fermi surface are at 300 K, without spin–orbit coupling. The plasma frequency is Drude's, unscreened. All electrons are taken to have one mean free path λ, which isn't calculated. Correlations that make electrons heavier are left out."], "values": {"plasma_frequency_eV": 4.71, "rms_fermi_velocity_1e5_m_per_s": 8.23, "resistivity_times_mean_free_path_1e-16_ohm_m2": 19.6, "lowest_plasma_frequency_eV": 4.07, "highest_plasma_frequency_eV": 5.55, "resistivity_times_mean_free_path_along_best_axis_1e-16_ohm_m2": 14.4, "resistivity_times_mean_free_path_along_worst_axis_1e-16_ohm_m2": 26.8}, "structure": {"cell": {"a": 4.3, "b": 5.915, "c": 12.646}, "sites": [["Pt", "2a", 0, 0, 0], ["Ga", "4i", 0, 0, 0.332], ["Al", "4h", 0, 0.2629, 0.5], ["Al", "8l", 0, 0.2479, 0.1614]], "relaxed_in": "r²SCAN", "starting_structure": "a calculated one from the Alexandria database"}, "ground_state": {"method": "r²SCAN", "program": "dft", "energy_above_hull_meV_per_atom": 24, "magnetic_order": "none"}, "notes_on_the_results": {"notes": ["The plasma frequency is 5.55 eV along a, 4.38 along b and 4.07 along c, with a root mean square of 4.71. On their own k-mesh, these sums have 0.22 states per eV and atom at the Fermi level.", "The resistivity times λ is 14.4 × 10⁻¹⁶ Ω m² along a, 21.8 along b and 26.8 along c, with a harmonic mean of 19.6."]}, "run_times": {"this_property": ["r²SCAN single point with band energies (9 atoms, 320 k-points, bands at 93 k-points): 14 s on 4 vCPUs (AMD EPYC).", "r²SCAN single point with band energies, 6 runs (9 atoms, 320 k-points): from 10 s (bands at 320 k-points) to 19 s (bands at 1,513 k-points) on 16 vCPUs (AMD EPYC), summing to 77 s.", "BoltzTraP2, band interpolation and Boltzmann transport, 4 runs (9 atoms, 6 bands): from 13 s (93 irreducible k-points) to 23 s (1,513 irreducible k-points) on 4 vCPUs (AMD EPYC), summing to 64 s.", "Together these used 26 vCPU-minutes."]}}